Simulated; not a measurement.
{"formula": "Mo5As4", "space_group": "I4/m", "property": "plasma frequency and Fermi velocity", "method": {"name": "r²SCAN", "program": "The DFT code and BoltzTraP2 26.3.1", "known_error": "In our tests on 28 metals, its plasma frequencies missed the measured ones by 13% in the median and were mostly too high, most of all in the magnets Fe and FeSn, at 1.7 and 2.6 times the measured."}, "notes": ["BoltzTraP2 interpolated the bands from 201 irreducible k-points. The sums over the Fermi surface are at 300 K, without spin–orbit coupling. The plasma frequency is Drude's, unscreened. All electrons are taken to have one mean free path λ, which isn't calculated. Correlations that make electrons heavier are left out."], "caution": "The crystal's structure or ground state is in some doubt; see the notes after the results.", "structure": {"cell": {"a": 9.62, "c": 3.296}, "sites": [["Mo", "2a", 0, 0, 0], ["Mo", "8h", 0.299, 0.38, 0], ["As", "8h", 0.0579, 0.2846, 0]], "relaxed_in": "r²SCAN", "starting_structure": "a calculated one from the Materials Project"}, "values": {"plasma_frequency_eV": 3.38, "rms_fermi_velocity_1e5_m_per_s": 4.3, "resistivity_times_mean_free_path_1e-16_ohm_m2": 19.2, "lowest_plasma_frequency_eV": 2.37, "highest_plasma_frequency_eV": 4.79, "resistivity_times_mean_free_path_along_best_axis_1e-16_ohm_m2": 9.55, "resistivity_times_mean_free_path_along_worst_axis_1e-16_ohm_m2": 38.7}, "ground_state": {"method": "r²SCAN", "program": "dft", "energy_above_hull_meV_per_atom": 0, "magnetic_order": "none"}, "notes_on_the_results": {"notes": ["The plasma frequency is 2.37 eV in the ab plane and 4.79 along c, with a root mean square of 3.38.", "The resistivity times λ is 38.7 × 10⁻¹⁶ Ω m² in the ab plane and 9.55 along c, with a harmonic mean of 19.2.", "The remaining notes are on the crystal's structure and ground state.", "Learned potentials relaxed some other structures of this formula and put them higher, and DFT didn't calculate them, so one may still be lower."]}, "run_times": {"this_property": ["r²SCAN single point with band energies (9 atoms, 324 k-points, bands at 96 k-points): 28 s on 4 vCPUs (AMD EPYC).", "r²SCAN single point with band energies, 2 runs (9 atoms, 324 k-points): 8 s (bands at 320 k-points) and 15 s (bands at 201 k-points) on 16 vCPUs (AMD EPYC).", "BoltzTraP2, band interpolation and Boltzmann transport, 2 runs (9 atoms, 6 bands): 2 s (201 irreducible k-points) and 3 s (96 irreducible k-points) on 4 vCPUs (Intel Xeon).", "Together these used 8.3 vCPU-minutes."]}}